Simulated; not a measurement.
{"material": "amorphous SiO₂/largely crystalline HfO₂ with an oxide layer of Th, at 3.6×10¹⁴ cations/cm²", "family": "thinner and thicker dipole layers between amorphous silica and largely crystalline hafnia", "design": {"dopant": "Th", "codopant": null, "share": 50, "cations": 4}, "added_cations_1e14_per_cm2": {"Th": 3.63}, "method": "Learned potentials made this structure. NEP89 quenched the two films, and PET-MAD relaxed them, and then, with every mass set to 25 u, melted the middle of the stack at 5000 K, held it at 3200 K for 4.5 ps, cooled it to 1400 K in 9 ps and then to 100 K, and relaxed it. r²SCAN at 500 eV (PAW, Γ point, dipole correction) then relaxed it for up to 12 steps, towards 0.12 eV/Å. Atoms tagged 0 stayed where the potentials put them, and those tagged 2 moved as one body. The undoped stacks' and crystalline oxides' values were calculated beforehand in the DFT code, with the same PAW files. A threshold shift is the vacuum step of a blank, which is the same stack with a layer of HfO₂, less this stack's. The blank's layer has as many cations as this one. What HSE06 adds to the blank is taken from a blank with eight. No cell was tested for whether bonds still join the silica to the hafnia.", "check_against_measurements": "At this dose the method failed its check. With La, Al and Y, mean shifts from the blank were 0.165 V off, where predicting no shift gives 0.166, though the three came out in the measured order. From the stack with no layer, which wasn't the check's zero, they were 0.05 V off. The measured values were interpolated or scaled from other doses, and the other elements and quantities are unchecked at this one. No measured shift was compared for Th.", "limits": "There is no silicon channel, gate metal or fixed charge, and the layer was put at the interface by hand. The potentials have no explicit long-range electrostatics. PET-MAD's energies favour large dipoles more than r²SCAN's do, so it probably exaggerates differences between layers. The slab's free faces can set its gap. The melt's height is fixed by an assumed volume for each oxide, which the added thickness mostly repeats.", "note": "This is one small glass. Its step scatters from glass to glass by 0.6 to 1.2 V, depending on the layer, so only the mean of many is a prediction. A state's shares are as the DFT code divides it among the atoms, and another division would give other shares.", "zero_of_the_shifts": "The blank only adds HfO₂ to HfO₂, which should shift nothing, yet its vacuum step lies 0.21 ± 0.05 V from that of the stack with no layer, for an unknown cause. So the zero of these shifts is unsure by about that much, and those from the blank were mostly more negative than the measured ones.", "threshold_shift_of_all_cells_V": {"mean": -0.391, "standard_error": 0.071, "cells": 128, "mean_from_the_stack_with_no_layer": -0.178}, "r2SCAN": {"vacuum_step_hafnia_less_silica_eV": -1.849, "slab_gap_eV": 3.849, "highest_filled_state_shares": {"O": 0.94, "Si": 0.0, "Hf": 0.05, "Th": 0.01}, "lowest_empty_state_shares": {"O": 0.43, "Si": 0.0, "Hf": 0.57, "Th": 0.0}, "threshold_shift_V": -0.142, "largest_force_left_eV_per_angstrom": 0.115, "dopants": {"Th": {"effective_coordination_number": 6.02, "oxygen_bond_angstrom": 2.344, "share_of_its_oxygens_on_Si": 0.27, "share_of_its_oxygens_on_Hf": 0.82}}, "Si_O_Si_bridges": 43, "oxygens_on_one_Si": 10, "O_O_bonds": 0}, "structure_from_the_learned_potentials": {"cell_angstrom": [10.5, 10.5, 28.0], "elements": "O O O Si O O O Si Si Si O O O O Si O O O O O O O O O O Si Si O O O Si Si O Si O O Si O O O Si Si Si O Si O O Si O O O O O O O O Si O Si O O Si Si O Si O Si Si O Si O O O Hf O O Hf O O Hf O O O Hf O O Hf Hf Hf O O Hf Hf O O O Hf Hf O O O O O O O Hf O Hf Hf Hf O O O O O O O Hf O O Hf O O Hf O Hf O O O Hf Hf O Hf O O O O O O O O Hf Hf O Th O O O Th O Th O O O O Th", "tags": "100111011010110110000010100110101110001000001010011100100010110000110111221221111112122221112211212222122111121212221111221121111111212112222121111111111111", "positions_angstrom": [[8.567, 10.242, 11.899], [8.244, 7.063, 5.131], [1.873, 1.411, 6.95], [2.093, 4.444, 10.566], [2.328, 7.416, 16.734], [2.206, 6.01, 10.081], [1.326, 9.439, 7.219], [7.222, 6.276, 10.777], [10.231, 2.851, 9.535], [7.905, 9.722, 8.427], [7.528, 2.129, 11.546], [9.821, 8.393, 6.409], [10.387, 6.364, 12.96], [1.502, 4.33, 12.022], [4.308, 3.884, 6.34], [2.706, 10.42, 12.445], [5.947, 3.281, 9.907], [9.495, 9.501, 8.756], [7.973, 9.884, 5.216], [5.726, 4.216, 5.616], [7.394, 2.097, 5.484], [3.8, 10.243, 7.445], [9.376, 1.794, 13.392], [7.485, 3.846, 7.533], [7.452, 5.998, 9.215], [7.238, 3.66, 5.92], [0.405, 1.994, 6.7], [1.214, 3.466, 9.625], [7.402, 4.87, 11.596], [1.698, 5.361, 7.686], [5.092, 7.77, 12.1], [2.68, 9.256, 8.067], [3.601, 3.905, 10.489], [2.466, 9.272, 11.288], [9.926, 1.799, 10.726], [7.784, 0.582, 7.546], [1.443, 4.853, 6.156], [3.001, 4.612, 5.645], [6.355, 4.668, 17.751], [8.394, 4.509, 5.141], [8.338, 4.94, 8.391], [3.43, 1.327, 7.34], [1.965, 6.646, 8.625], [0.536, 7.417, 8.682], [7.556, 9.134, 11.31], [4.382, 4.26, 7.943], [9.204, 4.116, 9.484], [0.031, 8.687, 7.812], [7.431, 8.528, 7.388], [2.402, 9.64, 9.688], [3.737, 8.301, 11.452], [6.22, 8.978, 12.25], [0.649, 3.451, 6.063], [0.347, 5.81, 5.352], [7.104, 9.628, 9.814], [4.195, 2.248, 6.252], [9.213, 5.822, 5.668], [9.158, 5.789, 7.294], [6.588, 3.41, 11.401], [9.852, 1.128, 5.82], [4.842, 6.942, 13.481], [3.15, 10.451, 14.025], [8.248, 0.815, 5.992], [3.086, 7.684, 8.007], [8.273, 8.459, 5.973], [10.147, 2.132, 8.095], [0.699, 7.786, 13.152], [4.458, 3.318, 9.273], [3.798, 1.894, 8.812], [8.9, 1.37, 11.937], [1.088, 8.544, 11.766], [5.685, 6.716, 11.017], [9.098, 1.197, 20.593], [5.174, 10.034, 21.294], [8.135, 2.681, 17.716], [3.9, 2.891, 22.491], [5.373, 6.354, 20.981], [10.19, 7.826, 16.836], [9.439, 8.107, 20.32], [4.272, 4.562, 18.251], [2.522, 1.85, 17.327], [2.527, 4.593, 17.347], [2.21, 9.606, 15.09], [2.793, 7.916, 22.238], [2.11, 7.152, 13.799], [1.006, 4.567, 20.798], [5.267, 2.821, 20.951], [7.727, 1.154, 22.129], [0.336, 6.563, 20.781], [7.239, 8.806, 17.566], [1.002, 3.278, 14.824], [0.793, 9.543, 16.631], [2.553, 4.57, 22.1], [3.354, 9.871, 22.686], [8.902, 3.958, 20.279], [7.223, 7.08, 19.831], [10.435, 2.765, 21.058], [3.748, 0.793, 18.472], [5.973, 8.302, 21.783], [6.822, 6.142, 22.478], [3.76, 4.474, 20.455], [6.288, 4.54, 20.574], [7.845, 4.594, 14.878], [8.687, 9.675, 22.091], [1.099, 8.512, 21.328], [1.41, 5.051, 13.817], [3.25, 4.588, 14.41], [6.19, 6.922, 17.234], [0.934, 5.89, 17.455], [7.948, 7.776, 21.652], [7.148, 1.487, 15.539], [9.096, 2.824, 22.611], [4.897, 2.663, 18.815], [1.422, 2.9, 22.663], [1.524, 6.325, 22.542], [1.077, 0.908, 21.123], [4.71, 8.488, 16.811], [8.868, 7.961, 18.379], [10.152, 4.173, 17.343], [4.76, 6.478, 18.77], [10.185, 10.004, 20.53], [3.827, 7.944, 20.58], [2.275, 9.816, 18.105], [6.279, 2.461, 17.11], [6.111, 0.211, 22.869], [8.493, 4.575, 18.355], [4.691, 9.656, 19.211], [4.78, 3.437, 16.175], [9.904, 6.102, 18.946], [3.357, 8.126, 18.535], [2.791, 2.908, 15.686], [4.485, 9.49, 14.289], [7.86, 4.468, 21.976], [4.756, 6.117, 16.043], [6.39, 1.093, 20.564], [1.804, 6.859, 19.172], [10.28, 8.553, 14.236], [6.621, 2.906, 22.459], [9.252, 6.2, 21.989], [3.777, 1.095, 20.615], [3.978, 6.182, 22.5], [3.621, 7.678, 15.168], [2.653, 1.29, 22.262], [5.252, 0.712, 17.128], [5.591, 4.788, 14.281], [10.062, 9.717, 18.562], [0.39, 5.743, 15.477], [3.4, 1.449, 14.494], [9.412, 2.511, 15.518], [5.528, 3.427, 12.602], [6.364, 9.86, 15.671], [6.879, 7.634, 15.273], [8.123, 7.572, 11.271], [8.147, 6.327, 17.196], [10.26, 0.578, 16.123], [8.954, 6.693, 14.884]]}, "structure_after_r2SCAN": {"cell_angstrom": [10.5, 10.5, 28.0], "elements": "O O O Si O O O Si Si Si O O O O Si O O O O O O O O O O Si Si O O O Si Si O Si O O Si O O O Si Si Si O Si O O Si O O O O O O O O Si O Si O O Si Si O Si O Si Si O Si O O O Hf O O Hf O O Hf O O O Hf O O Hf Hf Hf O O Hf Hf O O O Hf Hf O O O O O O O Hf O Hf Hf Hf O O O O O O O Hf O O Hf O O Hf O Hf O O O Hf Hf O Hf O O O O O O O O Hf Hf O Th O O O Th O Th O O O O Th", "tags": "100111011010110110000010100110101110001000001010011100100010110000110111221221111112122221112211212222122111121212221111221121111111212112222121111111111111", "positions_angstrom": [[8.533, 10.302, 11.896], [8.244, 7.063, 5.131], [1.873, 1.411, 6.95], [2.068, 4.456, 10.559], [2.29, 7.664, 16.64], [2.216, 6.019, 10.079], [1.326, 9.439, 7.219], [7.171, 6.339, 10.745], [10.227, 2.863, 9.524], [7.905, 9.722, 8.427], [7.515, 2.199, 11.534], [9.821, 8.393, 6.409], [10.35, 6.56, 12.868], [1.43, 4.391, 12.0], [4.308, 3.884, 6.34], [2.679, 10.619, 12.346], [5.923, 3.317, 9.916], [9.495, 9.501, 8.756], [7.973, 9.884, 5.216], [5.726, 4.216, 5.616], [7.394, 2.097, 5.484], [3.8, 10.243, 7.445], [9.36, 1.885, 13.36], [7.485, 3.846, 7.533], [7.444, 6.01, 9.204], [7.238, 3.66, 5.92], [0.405, 1.994, 6.7], [1.207, 3.478, 9.608], [7.305, 4.953, 11.608], [1.698, 5.361, 7.686], [5.042, 7.896, 12.024], [2.68, 9.256, 8.067], [3.572, 3.902, 10.498], [2.434, 9.436, 11.231], [9.918, 1.81, 10.711], [7.784, 0.582, 7.546], [1.443, 4.853, 6.156], [3.001, 4.612, 5.645], [6.323, 4.93, 17.638], [8.394, 4.509, 5.141], [8.338, 4.94, 8.391], [3.43, 1.327, 7.34], [1.965, 6.646, 8.625], [0.536, 7.417, 8.682], [7.529, 9.199, 11.29], [4.382, 4.26, 7.943], [9.195, 4.125, 9.493], [0.031, 8.687, 7.812], [7.431, 8.528, 7.388], [2.374, 9.74, 9.634], [3.691, 8.446, 11.398], [6.18, 9.08, 12.202], [0.649, 3.451, 6.063], [0.347, 5.81, 5.352], [7.078, 9.668, 9.796], [4.195, 2.248, 6.252], [9.213, 5.822, 5.668], [9.158, 5.789, 7.294], [6.543, 3.459, 11.413], [9.852, 1.128, 5.82], [4.776, 7.099, 13.412], [3.098, 10.668, 13.928], [8.248, 0.815, 5.992], [3.086, 7.684, 8.007], [8.273, 8.459, 5.973], [10.147, 2.132, 8.095], [0.648, 7.986, 13.068], [4.435, 3.325, 9.278], [3.798, 1.894, 8.812], [8.882, 1.429, 11.915], [1.04, 8.741, 11.69], [5.638, 6.825, 10.955], [9.052, 1.5, 20.483], [5.129, 10.337, 21.184], [8.094, 2.949, 17.641], [3.855, 3.194, 22.381], [5.328, 6.658, 20.871], [10.16, 8.082, 16.747], [9.392, 8.414, 20.217], [4.229, 4.86, 18.099], [2.448, 2.131, 17.264], [2.468, 4.852, 17.233], [2.155, 9.826, 14.98], [2.748, 8.22, 22.128], [2.064, 7.37, 13.712], [0.96, 4.87, 20.688], [5.222, 3.124, 20.841], [7.682, 1.458, 22.019], [0.291, 6.866, 20.671], [7.216, 9.091, 17.428], [0.946, 3.513, 14.762], [0.756, 9.799, 16.529], [2.508, 4.873, 21.99], [3.309, 10.175, 22.576], [8.852, 4.253, 20.177], [7.173, 7.389, 19.714], [10.39, 3.068, 20.948], [3.705, 1.074, 18.372], [5.928, 8.606, 21.673], [6.777, 6.445, 22.368], [3.715, 4.777, 20.345], [6.243, 4.843, 20.464], [7.809, 4.835, 14.783], [8.642, 9.978, 21.981], [1.054, 8.815, 21.218], [1.362, 5.262, 13.731], [3.204, 4.818, 14.314], [6.149, 7.195, 17.129], [0.885, 6.157, 17.362], [7.903, 8.079, 21.542], [7.1, 1.784, 15.457], [9.051, 3.127, 22.5], [4.844, 2.957, 18.708], [1.377, 3.203, 22.553], [1.479, 6.629, 22.432], [1.032, 1.211, 21.012], [4.674, 8.735, 16.697], [8.828, 8.255, 18.274], [10.096, 4.451, 17.258], [4.721, 6.76, 18.665], [10.14, 10.308, 20.419], [3.782, 8.247, 20.469], [2.252, 10.089, 17.979], [6.235, 2.722, 17.042], [6.066, 0.514, 22.759], [8.443, 4.853, 18.255], [4.647, 9.942, 19.099], [4.723, 3.676, 16.088], [9.841, 6.39, 18.854], [3.318, 8.404, 18.427], [2.727, 3.142, 15.606], [4.434, 9.71, 14.184], [7.814, 4.771, 21.866], [4.704, 6.328, 15.982], [6.346, 1.396, 20.454], [1.755, 7.148, 19.077], [10.22, 8.76, 14.136], [6.576, 3.21, 22.349], [9.207, 6.503, 21.878], [3.732, 1.398, 20.505], [3.933, 6.486, 22.39], [3.57, 7.897, 15.077], [2.608, 1.594, 22.152], [5.199, 0.978, 17.02], [5.526, 4.965, 14.201], [10.03, 9.998, 18.457], [0.348, 5.988, 15.388], [3.322, 1.664, 14.422], [9.344, 2.748, 15.424], [5.502, 3.458, 12.631], [6.305, 10.12, 15.564], [6.826, 7.879, 15.145], [8.076, 7.629, 11.261], [8.105, 6.608, 17.097], [10.234, 0.833, 16.034], [8.908, 6.921, 14.816]]}, "run_times": ["melt and quench of 2 cells with the learned potential PET-MAD, 64 runs (156 atoms): 2,173 to 4,870 s each on 4 vCPUs (AMD EPYC, Intel Xeon).", "r²SCAN relaxation, 128 runs (156 atoms): 116 to 802 s each on 16 vCPUs (AMD EPYC, Intel Xeon).", "HSE06 single point, 4 runs (156 atoms): 356 to 681 s each on 16 vCPUs (AMD EPYC, Intel Xeon)."]}